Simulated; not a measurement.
{"series": "A molecule breaks one of its bonds on a bare surface (the surface: bare anatase TiO₂(101))", "what_changes": "the etchant", "about": "These values are gathered from the members' own records, and the series may have further members that aren't given here. A pair of members is compared in the methods that have both. The methods disagree on it if two put it in opposite orders, each by more than any stated margin, and it's otherwise too close to tell if one is within that margin. Signs are counted likewise. A percentage is null where the mean size is within the margin. Agreement between methods doesn't show that they're right.", "quantities": [{"quantity": "the barrier from the lowest earlier minimum on the surface to the saddle, in eV", "methods_and_checks": ["Plane-wave PAW DFT on slabs in VASP 6.6.1, with no zero-point terms. A learned potential proposed the structures, r²SCAN+rVV10 converged them, and any other method is a single point on those. This sort of step hasn't been checked against measurements. Where 17 saddles from the same search were set against experiments, mostly for small molecules on silicon and metals, r²SCAN+rVV10's energy from the gas was off by 0.38 eV on average (70% of their mean size), and too low in 16. These checks, and any counts of repeated searches, are from calculations in our DFT code, another code. The quickest 26 of 28 steps that were searched afresh in both codes had the same sort of outcome, though in one a search found only a part of the path. Their r²SCAN+rVV10 barriers and other energies differed by a mean 0.018 eV (under 2%), and by at most 0.05 eV but for two reaction energies (0.13 and 0.28 eV), whose searches probably found different products. The other 2 weren't compared. RPBE has no dispersion term, so can put a state that dispersion binds, as it does a large adsorbed molecule, far too high. The methods' agreement is therefore also counted without it."], "members": [{"member": "Br₂", "note": "Its own record lists a doubt.", "r²SCAN+rVV10": 1.1, "HSE06-D3(BJ)": 1.18, "rev-vdW-DF2": 1.11, "RPBE": 1.34}, {"member": "CF₃I", "r²SCAN+rVV10": 2.15, "HSE06-D3(BJ)": 2.37, "rev-vdW-DF2": 2.06, "RPBE": 2.26}, {"member": "CH₂F₂", "r²SCAN+rVV10": 1.29, "HSE06-D3(BJ)": 1.5, "rev-vdW-DF2": 1.24, "RPBE": 1.49}, {"member": "COF₂", "note": "Its own record lists a doubt. Its path starts from an adduct with the surface, whose forming wasn't followed.", "r²SCAN+rVV10": 0.29, "HSE06-D3(BJ)": 0.5, "rev-vdW-DF2": 0.29, "RPBE": 0.57}, {"member": "ClF₃", "note": "A path with no barrier was found."}, {"member": "F₂", "r²SCAN+rVV10": 0.01, "HSE06-D3(BJ)": 0.1, "rev-vdW-DF2": 0.0, "RPBE": 0.08}, {"member": "PF₃", "r²SCAN+rVV10": 0.75, "HSE06-D3(BJ)": 0.79, "rev-vdW-DF2": 0.71, "RPBE": 0.9}, {"member": "SF₄", "note": "A path with no barrier was found."}, {"member": "SOCl₂", "note": "Its path leads to Cl (on 1 Ti) + SOCl (on 1 O and 1 Ti), in a form 0.68 eV above the lowest product found in r²SCAN+rVV10. The barrier to that one wasn't calculated.", "r²SCAN+rVV10": 0.43, "HSE06-D3(BJ)": 0.59, "rev-vdW-DF2": 0.39, "RPBE": 0.87}], "agreement": {"margin": 0.03, "all methods but RPBE": {"on_each_member's_sign": {"agree": 6, "disagree": 0, "too_close_to_tell": 1}, "on_each_pair's_order": {"agree": 21, "disagree": 0}}, "all methods": {"on_each_member's_sign": {"agree": 6, "disagree": 0, "too_close_to_tell": 1}, "on_each_pair's_order": {"agree": 20, "disagree": 0, "too_close_to_tell": 1}}, "HSE06-D3(BJ) against r²SCAN+rVV10": {"on_each_member's_sign": {"agree": 6, "disagree": 0, "too_close_to_tell": 1}, "on_each_pair's_order": {"agree": 21, "disagree": 0}, "mean_difference": 0.144, "mean_absolute_difference_as_percent_of_the_mean_size": 16.8, "mean_absolute_difference_in_changes_between_members_as_percent_of_their_mean_size": 10.1}, "rev-vdW-DF2 against r²SCAN+rVV10": {"on_each_member's_sign": {"agree": 6, "disagree": 0, "too_close_to_tell": 1}, "on_each_pair's_order": {"agree": 21, "disagree": 0}, "mean_difference": -0.0314, "mean_absolute_difference_as_percent_of_the_mean_size": 4.0, "mean_absolute_difference_in_changes_between_members_as_percent_of_their_mean_size": 4.7}, "RPBE against r²SCAN+rVV10": {"on_each_member's_sign": {"agree": 6, "disagree": 0, "too_close_to_tell": 1}, "on_each_pair's_order": {"agree": 20, "disagree": 0, "too_close_to_tell": 1}, "mean_difference": 0.213, "mean_absolute_difference_as_percent_of_the_mean_size": 24.8, "mean_absolute_difference_in_changes_between_members_as_percent_of_their_mean_size": 16.9}}}, {"quantity": "the largest rise on the whole way from the reactants to the products, any desorption included, in eV"}, {"quantity": "the saddle's energy from the gas, in eV", "methods_and_checks": ["Plane-wave PAW DFT on slabs in VASP 6.6.1, with no zero-point terms. A learned potential proposed the structures, r²SCAN+rVV10 converged them, and any other method is a single point on those. This sort of step hasn't been checked against measurements. Where 17 saddles from the same search were set against experiments, mostly for small molecules on silicon and metals, r²SCAN+rVV10's energy from the gas was off by 0.38 eV on average (70% of their mean size), and too low in 16. These checks, and any counts of repeated searches, are from calculations in our DFT code, another code. The quickest 26 of 28 steps that were searched afresh in both codes had the same sort of outcome, though in one a search found only a part of the path. Their r²SCAN+rVV10 barriers and other energies differed by a mean 0.018 eV (under 2%), and by at most 0.05 eV but for two reaction energies (0.13 and 0.28 eV), whose searches probably found different products. The other 2 weren't compared. RPBE has no dispersion term, so can put a state that dispersion binds, as it does a large adsorbed molecule, far too high. The methods' agreement is therefore also counted without it."], "members": [{"member": "Br₂", "note": "Its own record lists a doubt.", "r²SCAN+rVV10": 0.59, "HSE06-D3(BJ)": 0.57, "rev-vdW-DF2": 0.66, "RPBE": 1.48}, {"member": "CF₃I", "r²SCAN+rVV10": 1.58, "HSE06-D3(BJ)": 1.74, "rev-vdW-DF2": 1.6, "RPBE": 2.51}, {"member": "CH₂F₂", "r²SCAN+rVV10": 0.7, "HSE06-D3(BJ)": 0.99, "rev-vdW-DF2": 0.78, "RPBE": 1.54}, {"member": "COF₂", "note": "Its own record lists a doubt. Its path starts from an adduct with the surface, whose forming wasn't followed.", "r²SCAN+rVV10": -0.4, "HSE06-D3(BJ)": -0.07, "rev-vdW-DF2": -0.23, "RPBE": 0.61}, {"member": "ClF₃", "note": "A path with no barrier was found."}, {"member": "F₂", "r²SCAN+rVV10": -0.29, "HSE06-D3(BJ)": 0.01, "rev-vdW-DF2": -0.22, "RPBE": 0.19}, {"member": "PF₃", "r²SCAN+rVV10": 0.24, "HSE06-D3(BJ)": 0.28, "rev-vdW-DF2": 0.31, "RPBE": 1.03}, {"member": "SF₄", "note": "A path with no barrier was found."}, {"member": "SOCl₂", "note": "Its path leads to Cl (on 1 Ti) + SOCl (on 1 O and 1 Ti), in a form 0.68 eV above the lowest product found in r²SCAN+rVV10. The barrier to that one wasn't calculated.", "r²SCAN+rVV10": -0.4, "HSE06-D3(BJ)": -0.34, "rev-vdW-DF2": -0.31, "RPBE": 0.95}], "agreement": {"margin": 0.03, "all methods but RPBE": {"on_each_member's_sign": {"agree": 6, "disagree": 0, "too_close_to_tell": 1}, "on_each_pair's_order": {"agree": 19, "disagree": 0, "too_close_to_tell": 2}}, "all methods": {"on_each_member's_sign": {"agree": 4, "disagree": 3}, "on_each_pair's_order": {"agree": 18, "disagree": 3}}, "HSE06-D3(BJ) against r²SCAN+rVV10": {"on_each_member's_sign": {"agree": 6, "disagree": 0, "too_close_to_tell": 1}, "on_each_pair's_order": {"agree": 20, "disagree": 0, "too_close_to_tell": 1}, "mean_difference": 0.166, "mean_absolute_difference_as_percent_of_the_mean_size": 28.6, "mean_absolute_difference_in_changes_between_members_as_percent_of_their_mean_size": 20.0}, "rev-vdW-DF2 against r²SCAN+rVV10": {"on_each_member's_sign": {"agree": 7, "disagree": 0}, "on_each_pair's_order": {"agree": 19, "disagree": 0, "too_close_to_tell": 2}, "mean_difference": 0.0814, "mean_absolute_difference_as_percent_of_the_mean_size": 13.6, "mean_absolute_difference_in_changes_between_members_as_percent_of_their_mean_size": 5.5}, "RPBE against r²SCAN+rVV10": {"on_each_member's_sign": {"agree": 4, "disagree": 3}, "on_each_pair's_order": {"agree": 18, "disagree": 2, "too_close_to_tell": 1}, "mean_difference": 0.899, "mean_absolute_difference_as_percent_of_the_mean_size": 149.8, "mean_absolute_difference_in_changes_between_members_as_percent_of_their_mean_size": 34.8}}}, {"quantity": "the adsorption energy, in eV", "methods_and_checks": ["Plane-wave PAW DFT on slabs in VASP 6.6.1, with no zero-point terms. A learned potential proposed the structures, r²SCAN+rVV10 converged them, and any other method is a single point on those. This sort of step hasn't been checked against measurements. Where 17 saddles from the same search were set against experiments, mostly for small molecules on silicon and metals, r²SCAN+rVV10's energy from the gas was off by 0.38 eV on average (70% of their mean size), and too low in 16. These checks, and any counts of repeated searches, are from calculations in our DFT code, another code. The quickest 26 of 28 steps that were searched afresh in both codes had the same sort of outcome, though in one a search found only a part of the path. Their r²SCAN+rVV10 barriers and other energies differed by a mean 0.018 eV (under 2%), and by at most 0.05 eV but for two reaction energies (0.13 and 0.28 eV), whose searches probably found different products. The other 2 weren't compared. RPBE has no dispersion term, so can put a state that dispersion binds, as it does a large adsorbed molecule, far too high. The methods' agreement is therefore also counted without it."], "members": [{"member": "Br₂", "note": "Its own record lists a doubt.", "r²SCAN+rVV10": -0.52, "HSE06-D3(BJ)": -0.61, "rev-vdW-DF2": -0.45, "RPBE": 0.14}, {"member": "CF₃I", "r²SCAN+rVV10": -0.56, "HSE06-D3(BJ)": -0.63, "rev-vdW-DF2": -0.46, "RPBE": 0.24}, {"member": "CH₂F₂", "r²SCAN+rVV10": -0.59, "HSE06-D3(BJ)": -0.51, "rev-vdW-DF2": -0.46, "RPBE": 0.05}, {"member": "COF₂", "note": "Its own record lists a doubt. Its path starts from an adduct with the surface, whose forming wasn't followed.", "r²SCAN+rVV10": -0.69, "HSE06-D3(BJ)": -0.57, "rev-vdW-DF2": -0.52, "RPBE": 0.04}, {"member": "ClF₃", "r²SCAN+rVV10": -1.22, "HSE06-D3(BJ)": -0.78, "rev-vdW-DF2": -1.14, "RPBE": -0.23}, {"member": "F₂", "r²SCAN+rVV10": -0.3, "HSE06-D3(BJ)": -0.09, "rev-vdW-DF2": -0.22, "RPBE": 0.12}, {"member": "PF₃", "r²SCAN+rVV10": -0.51, "HSE06-D3(BJ)": -0.51, "rev-vdW-DF2": -0.4, "RPBE": 0.13}, {"member": "SF₄", "note": "Its adsorption energy is that of a form with one S–F bond stretched by about a quarter, so the molecule is barely whole.", "r²SCAN+rVV10": -1.14, "HSE06-D3(BJ)": -0.96, "rev-vdW-DF2": -0.95, "RPBE": 0.01}, {"member": "SOCl₂", "r²SCAN+rVV10": -0.83, "HSE06-D3(BJ)": -0.92, "rev-vdW-DF2": -0.7, "RPBE": 0.08}], "agreement": {"margin": 0.03, "all methods but RPBE": {"on_each_member's_sign": {"agree": 9, "disagree": 0}, "on_each_pair's_order": {"agree": 27, "disagree": 5, "too_close_to_tell": 4}}, "all methods": {"on_each_member's_sign": {"agree": 1, "disagree": 7, "too_close_to_tell": 1}, "on_each_pair's_order": {"agree": 19, "disagree": 10, "too_close_to_tell": 7}}, "HSE06-D3(BJ) against r²SCAN+rVV10": {"on_each_member's_sign": {"agree": 9, "disagree": 0}, "on_each_pair's_order": {"agree": 27, "disagree": 5, "too_close_to_tell": 4}, "mean_difference": 0.0867, "mean_absolute_difference_as_percent_of_the_mean_size": 20.1, "mean_absolute_difference_in_changes_between_members_as_percent_of_their_mean_size": 57.6}, "rev-vdW-DF2 against r²SCAN+rVV10": {"on_each_member's_sign": {"agree": 9, "disagree": 0}, "on_each_pair's_order": {"agree": 32, "disagree": 0, "too_close_to_tell": 4}, "mean_difference": 0.118, "mean_absolute_difference_as_percent_of_the_mean_size": 16.7, "mean_absolute_difference_in_changes_between_members_as_percent_of_their_mean_size": 13.9}, "RPBE against r²SCAN+rVV10": {"on_each_member's_sign": {"agree": 1, "disagree": 7, "too_close_to_tell": 1}, "on_each_pair's_order": {"agree": 25, "disagree": 4, "too_close_to_tell": 7}, "mean_difference": 0.771, "mean_absolute_difference_as_percent_of_the_mean_size": 109.1, "mean_absolute_difference_in_changes_between_members_as_percent_of_their_mean_size": 73.6}}}, {"quantity": "the reaction energy, in eV", "methods_and_checks": ["Plane-wave PAW DFT on slabs in VASP 6.6.1, with no zero-point terms. A learned potential proposed the structures, r²SCAN+rVV10 converged them, and any other method is a single point on those. This sort of step hasn't been checked against measurements. Where 17 saddles from the same search were set against experiments, mostly for small molecules on silicon and metals, r²SCAN+rVV10's energy from the gas was off by 0.38 eV on average (70% of their mean size), and too low in 16. These checks, and any counts of repeated searches, are from calculations in our DFT code, another code. The quickest 26 of 28 steps that were searched afresh in both codes had the same sort of outcome, though in one a search found only a part of the path. Their r²SCAN+rVV10 barriers and other energies differed by a mean 0.018 eV (under 2%), and by at most 0.05 eV but for two reaction energies (0.13 and 0.28 eV), whose searches probably found different products. The other 2 weren't compared. RPBE has no dispersion term, so can put a state that dispersion binds, as it does a large adsorbed molecule, far too high. The methods' agreement is therefore also counted without it. A member's note names its product. In a plain one just one of the gas's bonds has parted, no halogen has taken the site of one of the surface's anions, and no two of those have bonded. A product that has reacted further can lie far lower, and so doesn't compare with plain ones."], "members": [{"member": "Br₂", "note": "Its own record lists a doubt. Its path ends as Br (on 1 O) + Br (on 1 Ti). It's to the lowest product found, which is at another bond or site than the path. The path's own is +0.22 eV in r²SCAN+rVV10. The lowest product found is another form of Br (on 1 O) + Br (on 1 Ti).", "r²SCAN+rVV10": 0.07, "HSE06-D3(BJ)": 0.0, "rev-vdW-DF2": 0.2, "RPBE": 1.06}, {"member": "CF₃I", "note": "Its path ends as CF₃ (on 1 O and 1 Ti) + I (on 1 Ti).", "r²SCAN+rVV10": -1.41, "HSE06-D3(BJ)": -1.42, "rev-vdW-DF2": -1.09, "RPBE": -0.05}, {"member": "CH₂F₂", "note": "Its path ends as CH₂F (on 1 O and 1 Ti) + F (on 1 Ti). It's to the lowest product found, which is at another bond or site than the path. The path's own is -1.39 eV in r²SCAN+rVV10. The lowest product found with no other bond of the gas parted is CH₂F (on 1 O) + F (on 1 Ti).", "r²SCAN+rVV10": -1.48, "HSE06-D3(BJ)": -1.34, "rev-vdW-DF2": -1.27, "RPBE": -0.56}, {"member": "COF₂", "note": "Its own record lists a doubt. Its path starts from an adduct with the surface, whose forming wasn't followed. Its path ends as COF (on 1 O and 1 Ti) + F (on 1 Ti). It's to the lowest product found, which is at another bond or site than the path. The path's own is -1.75 eV in r²SCAN+rVV10. The lowest product found with no other bond of the gas parted is another form of COF (on 1 O and 1 Ti) + F (on 1 Ti).", "r²SCAN+rVV10": -2.06, "HSE06-D3(BJ)": -1.88, "rev-vdW-DF2": -1.78, "RPBE": -0.96}, {"member": "ClF₃", "note": "Its path ends as ClF₂ (on 1 O) + F (on 1 Ti). It's to the lowest product found, which is at another bond or site than the path. The path's own is -1.38 eV in r²SCAN+rVV10. The lowest product found with no other bond of the gas parted is ClF₂ (on 1 O and 2 Ti) + F (on 1 Ti).", "r²SCAN+rVV10": -1.94, "HSE06-D3(BJ)": -1.65, "rev-vdW-DF2": -1.65, "RPBE": -0.81}, {"member": "F₂", "note": "Its path ends as F (on 1 O) + F (on 1 Ti). It's to the lowest product found, which is at another bond or site than the path. The lowest product found is another form of F (on 1 O) + F (on 1 Ti).", "r²SCAN+rVV10": -2.36, "HSE06-D3(BJ)": -2.18, "rev-vdW-DF2": -2.18, "RPBE": -1.71}, {"member": "PF₃", "note": "Its path ends as F (on 1 Ti) + PF₂ (on 1 O and 1 Ti). It's to the lowest product found, which is at another bond or site than the path. The path's own is -1.25 eV in r²SCAN+rVV10. The lowest product found with no other bond of the gas parted is another form of F (on 1 Ti) + PF₂ (on 1 O and 1 Ti).", "r²SCAN+rVV10": -1.37, "HSE06-D3(BJ)": -1.31, "rev-vdW-DF2": -1.13, "RPBE": -0.28}, {"member": "SF₄", "note": "Its path ends as F (on 1 Ti) + SF₃ (on 1 O). It's to the lowest product found, which is at another bond or site than the path. The path's own is -1.10 eV in r²SCAN+rVV10. The lowest product found with no other bond of the gas parted is F (on 1 Ti) + SF₃ (on 1 O and 2 Ti).", "r²SCAN+rVV10": -1.67, "HSE06-D3(BJ)": -1.41, "rev-vdW-DF2": -1.43, "RPBE": -0.58}, {"member": "SOCl₂", "note": "Its path ends as Cl (on 1 Ti) + SOCl (on 1 O and 1 Ti). It's to the lowest product found, which is at another bond or site than the path. The path's own is -1.34 eV in r²SCAN+rVV10. The lowest product also has Ti133–O139 parted, which its energy includes. The lowest product found with no other bond of the gas parted is Cl (on 1 Ti) + SOCl (on 1 O and 2 Ti).", "r²SCAN+rVV10": -2.01, "HSE06-D3(BJ)": -2.07, "rev-vdW-DF2": -1.63, "RPBE": -0.4}], "agreement": {"margin": 0.03, "all methods but RPBE": {"on_each_member's_sign": {"agree": 8, "disagree": 0, "too_close_to_tell": 1}, "on_each_pair's_order": {"agree": 30, "disagree": 3, "too_close_to_tell": 3}}, "all methods": {"on_each_member's_sign": {"agree": 8, "disagree": 0, "too_close_to_tell": 1}, "on_each_pair's_order": {"agree": 27, "disagree": 6, "too_close_to_tell": 3}}, "HSE06-D3(BJ) against r²SCAN+rVV10": {"on_each_member's_sign": {"agree": 8, "disagree": 0, "too_close_to_tell": 1}, "on_each_pair's_order": {"agree": 32, "disagree": 2, "too_close_to_tell": 2}, "mean_difference": 0.108, "mean_absolute_difference_as_percent_of_the_mean_size": 8.7, "mean_absolute_difference_in_changes_between_members_as_percent_of_their_mean_size": 21.6}, "rev-vdW-DF2 against r²SCAN+rVV10": {"on_each_member's_sign": {"agree": 9, "disagree": 0}, "on_each_pair's_order": {"agree": 34, "disagree": 1, "too_close_to_tell": 1}, "mean_difference": 0.252, "mean_absolute_difference_as_percent_of_the_mean_size": 15.8, "mean_absolute_difference_in_changes_between_members_as_percent_of_their_mean_size": 12.0}, "RPBE against r²SCAN+rVV10": {"on_each_member's_sign": {"agree": 9, "disagree": 0}, "on_each_pair's_order": {"agree": 31, "disagree": 4, "too_close_to_tell": 1}, "mean_difference": 1.1, "mean_absolute_difference_as_percent_of_the_mean_size": 69.2, "mean_absolute_difference_in_changes_between_members_as_percent_of_their_mean_size": 40.5}}}]}